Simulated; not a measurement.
{"step": "CH3CCHC(CH3)O* → CH3CCHCCH3* + O*", "face": "NiAl(110)", "about": "Part of a network of reactions for the thermal atomic layer deposition of NiAl on itself. The slab was cut from the crystal at rev-vdW-DF2's lattice (a = 2.881 Å), and is 6.2 Å thick, with its lowest 50% of atoms held and Al and Ni outermost. In rev-vdW-DF2 it had the lowest surface energy of 8 endings of 5 low-index faces that aren't polar, each in its smallest cell, at chemical potentials midway between those of the film's equilibria with its two neighbouring solids. In rev-vdW-DF2's tests of this slab with Cl, CO and an adatom, a finer k-mesh than the energies' moved an energy of adsorption by up to 0.02 eV (1.2%), a wider cell (where the site was the same) by 0.01 eV (1.1%), and more held layers by 0.04 eV (2.9%), where the percentages are of those energies' mean size.", "method": "Plane-wave PAW DFT in our DFT code. rev-vdW-DF2 made the structures and vibrations, from starts that learned potentials proposed, and r²SCAN+rVV10, optB88-vdW and RPBE are single points on those structures. optB88-vdW is close kin to rev-vdW-DF2, so their agreement shows little, and RPBE has no dispersion, so it binds large fragments too weakly. A star marks what is adsorbed. Each fragment is alone in its cell on a clean face, where a film that grows is crowded and rough. Energies are electronic, with no zero-point energy unless they say so. The slab is Al32Ni32, with its lowest 32 atoms held, in a cell of 0.94 nm² by 22.5 Å, with a dipole correction. Its k-mesh is 2×2 shifted for structures and 3×3 for energies, which are extrapolated from a Gaussian smearing of 0.2 eV. Each energy had a search for lower electronic states. rev-vdW-DF2's also tested for a magnet, and the other methods have spin only where it found one. Wavenumbers are with the slab held still, so by the reduced mass the stretch of a bond to one of its atoms is too low, by up to about half where that atom is much the lighter. Reactants and products are each at their lowest found, and apart, from runs that aren't among those timed here. Atoms count as bonded within 1.22 times the sum of their covalent radii plus 0.1 Å, and hollows of different stacking aren't told apart.", "search": "The learned potential PET-MAD began 18 scans and 40 guesses with the bonds half made, and refined the lowest, which it also tried at 24 other places. Another learned potential climbed from 32 copies of the lowest tops. DFT tried 2 of the lowest paths, and a lower one may exist. Moves between sites and conformers are taken to be faster than the step. One calculator jumped between all these structures, which is the likely cause of any warning on its trajectory's energy.", "known_errors": ["Against 15 barriers of small molecules on Ru, Rh, Ir and NiAl, derived from measurements (three are those of functionals that match molecular beams, one of them RPBE), the mean absolute error was 0.41 eV (46% of the mean size) in rev-vdW-DF2, 0.50 (55%) in r²SCAN+rVV10, 0.35 (39%) in optB88-vdW and 0.16 (18%) in RPBE. On average rev-vdW-DF2 put the 7 from the gas 0.56 eV (77%) too low, the 5 splittings on the surface 0.29 eV (31%) too low and the 3 recombinations 0.28 eV (22%) too high. In rev-vdW-DF2, 29 differences between them of over 0.2 eV (0.87 on average) were 58% off, and 86% had the right sign. So rev-vdW-DF2 missed our pass mark (0.2 eV and 25%, with differences under 50% off and 85% right in sign). RPBE met it. Trends between faces are barely tested. No measured case had a halogen, a precursor or a large ligand, or was on Mo or a silicide.", "A random 162 steps were searched again on PET-MAD alone, about three times as hard and from another seed. In rev-vdW-DF2 its top was over 0.1 eV lower (about 14% of a typical barrier) in 24, and that much higher in 11. Only 10 of the lower ones were converged saddles that lead to the products, and those were at most 0.5 eV lower.", "As a test of the program alone, VASP made r²SCAN+rVV10 single points on the same structures for 1099 steps of smaller fragments without spin. Its barriers differed from our DFT code's by a mean 0.004 eV (0.6% of their mean size), and by at most 0.03."], "outcome": "The top is a saddle that was converged on DFT's forces, with a negative curvature along its mode. DFT relaxations from its two sides gave the structures before and after it. Those could stop at 0.05 eV/Å, so either may be a shelf and no true minimum.", "top_above_the_reactants_eV": {"rev-vdW-DF2": 0.4, "r²SCAN+rVV10": 0.35, "optB88-vdW": 0.37, "RPBE": 0.41, "range": "0.06 eV, 16% of their mean size (0.05 eV without RPBE)"}, "reaction_energy_eV": {"rev-vdW-DF2": -0.31, "r²SCAN+rVV10": -0.49, "optB88-vdW": -0.38, "RPBE": -0.24, "range": "0.25 eV, 70% of their mean size (0.18 eV without RPBE)", "signs": "agree"}, "rates": {"about": "By transition-state theory, at kT/h over the highest in free energy of the top and the two sides, with no tunnelling, diffusion or count of equivalent paths. Where two fragments meet, a constant is per site, and is to be multiplied by both coverages. The adsorbate's atoms vibrate harmonically on a rigid slab, with imaginary modes and those under 50 cm⁻¹ raised to that, which understates the entropy of what is loosely bound.", "°C": [200, 300, 400], "forward": {"rev-vdW-DF2_zero_point_change_to_the_top_eV": -0.05, "rev-vdW-DF2_prefactor_over_the_top_at_300_°C_per_s": "1.1e+13", "log10_rate_constant_per_s": {"rev-vdW-DF2": [9.2, 10.0, 10.5], "r²SCAN+rVV10": [9.8, 10.4, 10.9], "optB88-vdW": [9.6, 10.2, 10.7], "RPBE": [9.1, 9.9, 10.4], "range": [0.7, 0.5, 0.5], "range_without_RPBE": [0.6, 0.4, 0.4]}}, "backward": {"rev-vdW-DF2_zero_point_change_to_the_top_eV": 0.0, "rev-vdW-DF2_prefactor_over_the_top_at_300_°C_per_s": "1.6e+12", "log10_rate_constant_per_s": {"rev-vdW-DF2": [4.6, 5.9, 6.9], "r²SCAN+rVV10": [3.3, 4.9, 6.0], "optB88-vdW": [4.2, 5.6, 6.6], "RPBE": [5.3, 6.5, 7.4], "range": [2.0, 1.6, 1.4], "range_without_RPBE": [1.3, 1.0, 0.9]}}}, "in_rev-vdW-DF2": {"apart": {"CH3CCHC(CH3)O*": "C to 1 Al and 1 Ni; C to 1 Ni (×2); O to 2 Al", "CH3CCHCCH3*": "C to 1 Al and 1 Ni (×2); C to 1 Ni", "O*": "O to 2 Al and 1 Ni"}, "along_the_path": {"before": {"eV_against_the_top_on_the_structures_mesh": -0.41, "parting_C8–O13_Å": 1.48, "bonded": "C to 1 Al and 1 Ni; C to 1 Ni (×2); O to 2 Al"}, "top": {"eV_against_the_top_on_the_structures_mesh": 0.0, "parting_C8–O13_Å": 1.98, "bonded": "C to 1 Al and 1 Ni (×2); C to 1 Ni; O to 2 Al"}, "after": {"eV_against_the_top_on_the_structures_mesh": -0.39, "parting_C8–O13_Å": 2.8, "bonded": "C to 2 Al and 1 Ni; C to 1 Ni (×2); O to 2 Al and 1 Ni"}}, "at_the_top": {"bonds_to_the_slab_Å": {"C5–Al(s)": [2.04], "C5–Ni(s)": [2.04], "C6–Ni(s)": [2.14], "C6–Al(s)": [2.52], "C8–Ni(s)": [1.9], "O13–Al(s)": [1.83, 1.85]}, "own_bonds_Å": {"C1–C5": 1.51, "C5–C6": 1.44, "C6–C8": 1.48, "C8–C9": 1.5}, "bader_charge_e": -2.38, "bader_charges_e": {"C1": 0.01, "C5": -0.72, "C6": -0.24, "C8": -0.11, "C9": 0.04, "O13": -1.43}, "work_function_eV": {"clean": 4.89, "with_it": 4.2}, "d_band_centre_of_the_bonded_atoms_when_clean_eV": -1.53, "largest_move_of_a_slab_atom_Å": 0.27, "wavenumbers_cm-1": "343i 109 138 153 172 225 243 256 278 338 387 424 482 500 505 517 883 918 937 960 987 1034 1080 1133 1190 1292 1333 1347 1403 1407 1416 1429 2889 2901 2906 2939 2959 2962 2999", "structure_Å": "C1 0.00 0.00 2.70; H2 -0.60 -0.32 3.57; H3 -0.38 1.00 2.41; H4 1.04 0.11 3.04; C5 -0.14 -1.03 1.60; C6 0.58 -2.26 1.78; H7 1.31 -2.30 2.61; C8 -0.23 -3.47 1.55; C9 -0.77 -4.10 2.80; H10 -1.56 -3.43 3.18; H11 -1.23 -5.08 2.61; H12 0.00 -4.19 3.58; O13 1.14 -4.83 1.16; Al(s) -1.58 -1.16 0.17; Ni(s) 1.11 -1.19 -0.01; Al(s) 1.84 -3.57 0.03; Ni(s) -0.97 -3.56 -0.20; Al(s) 0.12 -5.88 0.04"}}, "run_times": ["a search for a fragment's poses with the learned potential PET-MAD (77 atoms): 414 s on 16 vCPUs (AMD EPYC).", "a search for a step's saddles with the learned potential PET-MAD (77 atoms): 948 s on 16 vCPUs (AMD EPYC).", "rev-vdW-DF2 search for a saddle and its ends in our DFT code, with the learned potential PET-MAD choosing the steps (77 atoms): 416 s on 16 vCPUs (AMD EPYC).", "rev-vdW-DF2 relaxation of a slab in our DFT code (64 atoms): 23 s on 16 vCPUs (AMD EPYC).", "rev-vdW-DF2 single point on a slab in our DFT code, with a search for lower electronic states, 3 runs (64 to 77 atoms): 11 to 201 s each on 16 vCPUs (AMD EPYC).", "r²SCAN+rVV10 single point on a slab in our DFT code, with a search for lower electronic states, 2 runs (64 to 77 atoms): 71 to 128 s each on 16 vCPUs (AMD EPYC, Intel Xeon).", "optB88-vdW single point on a slab in our DFT code, with a search for lower electronic states, 2 runs (64 to 77 atoms): 18 to 41 s each on 16 vCPUs (AMD EPYC).", "RPBE single point on a slab in our DFT code, with a search for lower electronic states, 2 runs (64 to 77 atoms): 17 to 25 s each on 16 vCPUs (AMD EPYC).", "searches for saddles and their ends with a learned potential, and not DFT (77 atoms): 17 s on one shared H100.", "rev-vdW-DF2 force constants of an adsorbate by finite differences in our DFT code, 3 runs (77 atoms): 265 to 338 s each on 16 vCPUs (AMD EPYC)."]}